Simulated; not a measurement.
{"series": "Selective deposition: each precursor, with no inhibitor, on two surfaces. The first is bare Mo(110), and the second is hydroxylated wurtzite ZnO(0001), with 5.6 bridging OH per nm²", "what_changes": "the precursor", "about": "These values are gathered from the members' own records, and the series may have further members that aren't given here. A pair of members is compared in the methods that have both. The methods disagree on it if two put it in opposite orders, each by more than any stated margin, and it's otherwise too close to tell if one is within that margin. Signs are counted likewise. A percentage is null where the mean size is within the margin. Agreement between methods doesn't show that they're right.", "quantities": [{"quantity": "log₁₀ of the precursor's uptake on the first surface over that on the second, at 250 °C", "methods_and_checks": ["Plane-wave PAW DFT, on periodic slabs. Learned potentials quenched any glass and proposed the poses and paths, and r²SCAN+rVV10 refined the lowest, so it gives the structures, bond lengths and charges. The other functionals' energies are single points on those structures, with hybrids only where the slab has a gap. A lower pose or path may exist, and only a few sorts of first reaction were searched. Rates are by transition-state theory, with the precursor at 10 Pa, and some vibrations only estimated. They can't exceed the collisions, so methods that reach that limit agree whatever their barriers. The precursor's uptake is how often an empty site gains it for at least a second. Where the bound molecule stays that long, every collision is assumed to count, less any that a calculated saddle before that state turns back. Otherwise it's the collisions times the chance of its likeliest reaction that leaves its central atom there. It has a range where a product can fall back or carry that atom off, or where the whole molecule, if it ignored its neighbours, would fill most sites but leaves within a second, as the further step that uses that state up takes a second or no time. Where r²SCAN+rVV10 has a by-product leave within that second, its calculated exit is the further step, and gives no range. A method that gives a member such a range has no value for it, so the tallies leave it out, and can overstate the agreement. An H that splits off on a metal is assumed not to return. rev-vdW-DF2 and optB88-vdW are close kin, so their agreement shows little. A star marks what is bound to the surface, and ·H a molecule or ligand that has taken up a hydrogen. This method's transition states missed our check against measurements: r²SCAN+rVV10 put 18 of 19, mostly of small molecules on silicon and metals, lower against the gas than experiments do, and was off by 0.38 eV on average (76% of their mean size, or 3.7 decades in a rate at 250 °C), and rev-vdW-DF2 by 0.30 eV (59%). A second check judged r²SCAN+rVV10's mean errors by pass marks that we fixed beforehand. Its measurements are mostly of small molecules, and its desorptions mostly of weakly bound ones, near 200 K. The 55 free-energy barriers to desorption from metals were 22% off, mostly too high, which passes, but is no better than guessing one value for all (rev-vdW-DF2 was 30% off, mostly too low, and misses). Without Au and Ag r²SCAN+rVV10's error is 32%, which would miss. The 31 on bare oxides and graphite were 18% off, which passes (rev-vdW-DF2 was 29% off, and misses). The 20 prefactors of desorption were 1.5 decades off, mostly too high, which only just passes, but is no better than guessing one value for all. The 16 free-energy barriers to a first reaction on metals were 26% off, mostly too low, which misses (rev-vdW-DF2 was 26% off, mostly too low, and misses). The 14 free-energy barriers to a layer's decomposition on metals were 51% off, mostly too high, which misses, and is no better than guessing one value for all (rev-vdW-DF2 was 50% off, and misses). The worst was four times too high, in a perfect layer that left its fragments no free site, and 3 more layers gave no value. The 10 chances that a precursor reacts at a collision were 4.2 decades off, too high in 8, which misses, and is no better than guessing one value for all (rev-vdW-DF2 was 4.0 decades off, too high in 8, and misses). About half of those references are our estimates from the dose that saturates a face, whereas the calculation is for its best site. The 12 chances that H₂ or CH₄ reacts at a collision with a metal were 1.6 decades off, too high in 12, which passes (rev-vdW-DF2 was 1.0 decades off, too high in 10, and passes). The 43 full layers' densities were 27% off, which misses. On metals the outcome was right for 42 of 43 molecules that react on heating, and 18 of 27 that leave whole, which misses. Another 5 of its slowest cases hadn't ended. No rate was checked for a precursor of Mo, Ru or Hf, on a native oxide, or for any precursor on a layer. Such calculations failed our test of whether they predict a measured selectivity. A kinetic rule, which we fixed beforehand, turned their energies into a call of growth on one surface, on the other, or with no selectivity. It was right for 22 of 50 published cases (44%), where always saying “no selectivity” is right for 25. Of the 25 selective cases it got 6 and had 3 backwards, and it called 9 of the other 25 selective. Where all the functionals agreed it was right for 19 of 38. On 24 further cases it got 11, as does that same guess. This tests the slabs, the energies and that rule together, and says nothing of any one energy's accuracy. The simpler comparisons of rates that are given here weren't tested themselves, and neither they nor the methods' agreement should be read as a forecast of whether or where a film grows. Each surface is one small, ideal patch, which is taken to stay as it is. A rate is that of the most reactive site that was found, however scarce, so a face with few such sites can seem as reactive as one with many. Steps, grain boundaries, dirt, later reactions, the precursor's decomposition in the gas and the growth of nuclei are left out, so a ratio of first steps' rates isn't a film's selectivity."], "members": [{"member": "Mo(CO)₆ [hexacarbonylmolybdenum]", "note": "By r²SCAN+rVV10, on Mo(110) the precursor binds by 5.4 eV and stays, and is assumed to be taken up at every collision, which is an upper limit, as any barrier on its way in is left out. On Mo(110) its bound state already has a bond far longer than in the gas, and so is partly reacted. On ZnO the precursor is taken up by reacting (Mo(CO)₆ → MoC₆O₆*, with new covalent bonds, and then H₂O leaves to the gas, having formed from the face's own OH groups), at about 10^1 s⁻¹. On ZnO part of that reaction's way has no calculated top, so the rate may be too high. Its calculated uptake is at least tenfold faster on Mo(110) by all 3 methods. It's over 1 s⁻¹ on both by r²SCAN+rVV10 and optB88-vdW. Its binding on Mo(110) has these doubts. The bound molecule has a bond far longer than in the gas (Mo–C, by 22%), so it's only loosely called whole. Its reaction on ZnO has these doubts. Its by-product was taken away and the rest relaxed. A short scan of any bond that held it met nothing harder than the reaction itself, but no saddle was searched for, so the rate is an upper limit. Its reaction energy is that of a lower form of the product, to which no way was calculated.", "r²SCAN+rVV10": 2.9, "rev-vdW-DF2": 5.1, "optB88-vdW": 3.0}, {"member": "MoCl₅ [molybdenum pentachloride]", "note": "By r²SCAN+rVV10, on Mo(110) the precursor binds by 6.8 eV and stays, and is assumed to be taken up at every collision, which is an upper limit, as any barrier on its way in is left out. On ZnO the precursor binds by 4.8 eV and stays, and is assumed to be taken up at every collision, which is an upper limit, as any barrier on its way in is left out. On ZnO the face has to rearrange to reach its bound state. Its calculated uptake is within tenfold on the two by all 3 methods. It's over 1 s⁻¹ on both by all 3 methods. Its binding on Mo(110) has these doubts. The search for poses also met a reacted state (MoCl₅ → MoCl₃* + Cl* + Cl*) at about -7.7 eV in r²SCAN+rVV10, below the bound molecule and every product on the surface that is given. No path to it is given, so the molecule may be held more firmly than these values and rates suggest. Its binding on ZnO has these doubts. The face has rearranged under the bound molecule, in that 7 of its Zn–O and 1 of its O–H bonds parted. The binding includes that, and no barrier to it was searched for.", "r²SCAN+rVV10": 0.0, "rev-vdW-DF2": 0.0, "optB88-vdW": 0.0}, {"member": "MoF₆ [molybdenum hexafluoride]", "note": "By r²SCAN+rVV10, on Mo(110) the precursor binds by 3.4 eV and stays, and is assumed to be taken up at every collision, which is an upper limit, as any barrier on its way in is left out. On ZnO the precursor binds by 3.3 eV and stays, and is assumed to be taken up at every collision, which is an upper limit, as any barrier on its way in is left out. On ZnO the face has to rearrange to reach its bound state. Its calculated uptake is within tenfold on the two by all 3 methods. It's over 1 s⁻¹ on both by all 3 methods. Its binding on ZnO has these doubts. The face has rearranged under the bound molecule, in that 5 of its Zn–O and 1 of its O–H bonds parted. The binding includes that, and no barrier to it was searched for.", "r²SCAN+rVV10": 0.0, "rev-vdW-DF2": 0.0, "optB88-vdW": 0.0}, {"member": "MoOCl₄ [tetrachlorooxomolybdenum]", "note": "By r²SCAN+rVV10, on Mo(110) the precursor is taken up by reacting (MoOCl₄ → MoOCl₃* + Cl*), at about 10^4 s⁻¹. On Mo(110) DFT didn't search for a barrier on the way to that path's start, so the rate may be too high. On ZnO the precursor binds by 3.6 eV and stays, and is assumed to be taken up at every collision, which is an upper limit, as any barrier on its way in is left out. On ZnO the face has to rearrange to reach its bound state. Its calculated uptake is within tenfold on the two by all 3 methods. It's over 1 s⁻¹ on both by all 3 methods. Its binding on Mo(110) has these doubts. No bound state of the whole molecule was found. The search for poses also met a reacted state (MoOCl₄ → MoOCl* + Cl* + Cl* + Cl*) at about -8.4 eV in r²SCAN+rVV10, below the bound molecule and every product on the surface that is given. No path to it is given, so the molecule may be held more firmly than these values and rates suggest. Its reaction on Mo(110) has these doubts. Its binding on ZnO has these doubts. The face has rearranged under the bound molecule, in that 5 of its Zn–O and 1 of its O–H bonds parted. The binding includes that, and no barrier to it was searched for. The search for poses also met a reacted state (MoOCl₄ → MoOCl₃* + Cl*) at about -4.1 eV in r²SCAN+rVV10, below the bound molecule and every product on the surface that is given. No path to it is given, so the molecule may be held more firmly than these values and rates suggest.", "r²SCAN+rVV10": 0.0, "rev-vdW-DF2": 0.0, "optB88-vdW": 0.0}, {"member": "MoO₂Cl₂ [dichlorodioxomolybdenum]", "note": "By r²SCAN+rVV10, on Mo(110) the precursor binds by 5.1 eV and stays, and is assumed to be taken up at every collision, which is an upper limit, as any barrier on its way in is left out. On Mo(110) its bound state already has a bond far longer than in the gas, and so is partly reacted. On ZnO the precursor binds by 3.6 eV and stays, and is assumed to be taken up at every collision, which is an upper limit, as any barrier on its way in is left out. On ZnO the face has to rearrange to reach its bound state. Its calculated uptake is within tenfold on the two by all 3 methods. It's over 1 s⁻¹ on both by all 3 methods. Its binding on Mo(110) has these doubts. The bound molecule has a bond far longer than in the gas (Mo–Cl, by 27%), so it's only loosely called whole. The single point of the bound molecule has a force of 0.18 eV/Å, where the run that made its structure had 0.02. That run had no spin, and the single point has moments. Its binding on ZnO has these doubts. The face has rearranged under the bound molecule, in that 5 of its Zn–O and 1 of its O–H bonds parted. The binding includes that, and no barrier to it was searched for.", "r²SCAN+rVV10": 0.0, "rev-vdW-DF2": 0.0, "optB88-vdW": 0.0}], "agreement": {"margin": 1.0, "all methods": {"on_each_member's_sign": {"agree": 1, "disagree": 0, "too_close_to_tell": 4}, "on_each_pair's_order": {"agree": 4, "disagree": 0, "too_close_to_tell": 6}}, "rev-vdW-DF2 against r²SCAN+rVV10": {"on_each_member's_sign": {"agree": 1, "disagree": 0, "too_close_to_tell": 4}, "on_each_pair's_order": {"agree": 4, "disagree": 0, "too_close_to_tell": 6}, "mean_difference": 0.44, "mean_absolute_difference_as_percent_of_the_mean_size": null, "mean_absolute_difference_in_changes_between_members_as_percent_of_their_mean_size": 75.9}, "optB88-vdW against r²SCAN+rVV10": {"on_each_member's_sign": {"agree": 1, "disagree": 0, "too_close_to_tell": 4}, "on_each_pair's_order": {"agree": 4, "disagree": 0, "too_close_to_tell": 6}, "mean_difference": 0.02, "mean_absolute_difference_as_percent_of_the_mean_size": null, "mean_absolute_difference_in_changes_between_members_as_percent_of_their_mean_size": 3.4}}}, {"quantity": "the precursor's binding energy on the first clean surface less that on the second, in eV, which is negative where the first binds it more strongly", "methods_and_checks": ["Plane-wave PAW DFT, on periodic slabs. Learned potentials quenched any glass and proposed the poses and paths, and r²SCAN+rVV10 refined the lowest, so it gives the structures, bond lengths and charges. The other functionals' energies are single points on those structures, with hybrids only where the slab has a gap. A lower pose or path may exist, and only a few sorts of first reaction were searched. This method's transition states missed our check against measurements: r²SCAN+rVV10 put 18 of 19, mostly of small molecules on silicon and metals, lower against the gas than experiments do, and was off by 0.38 eV on average (76% of their mean size, or 3.7 decades in a rate at 250 °C), and rev-vdW-DF2 by 0.30 eV (59%). A second check judged r²SCAN+rVV10's mean errors by pass marks that we fixed beforehand. Its measurements are mostly of small molecules, and its desorptions mostly of weakly bound ones, near 200 K. The 55 free-energy barriers to desorption from metals were 22% off, mostly too high, which passes, but is no better than guessing one value for all (rev-vdW-DF2 was 30% off, mostly too low, and misses). Without Au and Ag r²SCAN+rVV10's error is 32%, which would miss. The 31 on bare oxides and graphite were 18% off, which passes (rev-vdW-DF2 was 29% off, and misses). The 20 prefactors of desorption were 1.5 decades off, mostly too high, which only just passes, but is no better than guessing one value for all. The 16 free-energy barriers to a first reaction on metals were 26% off, mostly too low, which misses (rev-vdW-DF2 was 26% off, mostly too low, and misses). The 14 free-energy barriers to a layer's decomposition on metals were 51% off, mostly too high, which misses, and is no better than guessing one value for all (rev-vdW-DF2 was 50% off, and misses). The worst was four times too high, in a perfect layer that left its fragments no free site, and 3 more layers gave no value. The 10 chances that a precursor reacts at a collision were 4.2 decades off, too high in 8, which misses, and is no better than guessing one value for all (rev-vdW-DF2 was 4.0 decades off, too high in 8, and misses). About half of those references are our estimates from the dose that saturates a face, whereas the calculation is for its best site. The 12 chances that H₂ or CH₄ reacts at a collision with a metal were 1.6 decades off, too high in 12, which passes (rev-vdW-DF2 was 1.0 decades off, too high in 10, and passes). The 43 full layers' densities were 27% off, which misses. On metals the outcome was right for 42 of 43 molecules that react on heating, and 18 of 27 that leave whole, which misses. Another 5 of its slowest cases hadn't ended. No rate was checked for a precursor of Mo, Ru or Hf, on a native oxide, or for any precursor on a layer. These are calculated steps on ideal slabs, and no forecast of whether or where a film grows, even where the methods agree. A rule that we built on such steps called 22 of 50 published cases of selective deposition rightly (44%), where always saying “no selectivity” gets 25."], "members": [{"member": "Mo(CO)₆ [hexacarbonylmolybdenum]", "note": "Its binding on Mo(110) has these doubts. The bound molecule has a bond far longer than in the gas (Mo–C, by 22%), so it's only loosely called whole.", "r²SCAN+rVV10": -4.76, "rev-vdW-DF2": -4.45, "optB88-vdW": -3.94}, {"member": "MoCl₅ [molybdenum pentachloride]", "note": "Its binding on Mo(110) has these doubts. The search for poses also met a reacted state (MoCl₅ → MoCl₃* + Cl* + Cl*) at about -7.7 eV in r²SCAN+rVV10, below the bound molecule and every product on the surface that is given. No path to it is given, so the molecule may be held more firmly than these values and rates suggest. Its binding on ZnO has these doubts. The face has rearranged under the bound molecule, in that 7 of its Zn–O and 1 of its O–H bonds parted. The binding includes that, and no barrier to it was searched for.", "r²SCAN+rVV10": -1.97, "rev-vdW-DF2": -1.97, "optB88-vdW": -1.69}, {"member": "MoF₆ [molybdenum hexafluoride]", "note": "Its binding on ZnO has these doubts. The face has rearranged under the bound molecule, in that 5 of its Zn–O and 1 of its O–H bonds parted. The binding includes that, and no barrier to it was searched for.", "r²SCAN+rVV10": -0.07, "rev-vdW-DF2": 0.23, "optB88-vdW": 0.21}, {"member": "MoO₂Cl₂ [dichlorodioxomolybdenum]", "note": "Its binding on Mo(110) has these doubts. The bound molecule has a bond far longer than in the gas (Mo–Cl, by 27%), so it's only loosely called whole. The single point of the bound molecule has a force of 0.18 eV/Å, where the run that made its structure had 0.02. That run had no spin, and the single point has moments. Its binding on ZnO has these doubts. The face has rearranged under the bound molecule, in that 5 of its Zn–O and 1 of its O–H bonds parted. The binding includes that, and no barrier to it was searched for.", "r²SCAN+rVV10": -1.44, "rev-vdW-DF2": -1.38, "optB88-vdW": -1.18}], "agreement": {"margin": 0.05, "all methods": {"on_each_member's_sign": {"agree": 3, "disagree": 1}, "on_each_pair's_order": {"agree": 6, "disagree": 0}}, "rev-vdW-DF2 against r²SCAN+rVV10": {"on_each_member's_sign": {"agree": 3, "disagree": 1}, "on_each_pair's_order": {"agree": 6, "disagree": 0}, "mean_difference": 0.167, "mean_absolute_difference_as_percent_of_the_mean_size": 8.1, "mean_absolute_difference_in_changes_between_members_as_percent_of_their_mean_size": 8.0}, "optB88-vdW against r²SCAN+rVV10": {"on_each_member's_sign": {"agree": 3, "disagree": 1}, "on_each_pair's_order": {"agree": 6, "disagree": 0}, "mean_difference": 0.41, "mean_absolute_difference_as_percent_of_the_mean_size": 19.9, "mean_absolute_difference_in_changes_between_members_as_percent_of_their_mean_size": 11.5}}}]}